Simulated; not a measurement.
{"formula": "Ni2Ge", "space_group": "Pnma", "property": "dilute substitutional solute", "of": {"solute": "Y"}, "method": {"name": "r²SCAN supercell, relaxed in a fixed cell and corrected for its strain", "program": "dft", "known_error": "In pure non-magnetic metals, plain r²SCAN missed 22 measured heats of solution by 0.13 eV on average and up to 0.5, 32 changes of volume by 0.6 Å³ and up to 3.8, with transition metals' the worst, and 18 bindings with a vacancy by 0.07 eV and up to 0.2, and all three heats at saturation were 0.3 to 0.7 eV too high; no compound was checked."}, "notes": ["One atom of Y took the place of one of Ge or Ni in a supercell of 72 atoms that repeats every 9.6 Å, and the atoms were relaxed in the fixed cell. Each of three unlike sites was calculated.", "An element's sites are numbered in the order in which the structure lists them."], "values": {"replaces": "Ge", "heat_of_solution_from_its_element_eV": 0.2, "chemical_potential_of_the_replaced_atom_for_that_heat_from_its_element_eV": -0.4, "heat_of_solution_at_saturation_eV": 2.75, "change_of_volume_Å3_per_solute_atom": 12.3}, "structure": {"cell": {"a": 5.096, "b": 3.788, "c": 7.183}, "sites": [["Ni", "4c", 0.0437, 0.25, 0.2072], ["Ni", "4c", 0.171, 0.25, 0.5604], ["Ge", "4c", 0.2124, 0.25, 0.8867]], "relaxed_in": "r²SCAN", "starting_structure": "a calculated one from the Materials Project"}, "ground_state": {"method": "r²SCAN", "program": "dft", "energy_above_hull_meV_per_atom": 3, "magnetic_order": "none"}, "notes_on_the_results": {"notes": ["Its heat of solution on Ge is 0.20 eV, counted from hcp Y (space group P6_3/mmc, ferromagnetic in r²SCAN, unlike the real metal; the moments lower that metal by about 40 meV per Y atom). That is for the growth of the host that favours the solute most, with a chemical potential, counted from the element at 0 K, of −0.40 eV for Ge, in equilibrium with solid Ni₅Ge₃ from the Materials Project and solid Ni₃Ge from the Materials Project. The heat would be 0.42 eV on Ni1 and 1.28 eV on Ni2, in the growth that favours each. At saturation the heat on Ge is 2.75 eV, with chemical potentials, counted from the elements at 0 K, of −2.55 eV for Y and −0.40 eV for Ge, in equilibrium with solid Ni₅Ge₃ from the Materials Project, solid Ni₃Ge from the Materials Project and solid YNi₅Ge₃ from the Materials Project. The higher the heat at saturation, the less dissolves.", "With the Y on Ge, relaxing moves the nearest atoms: 10 Ni by 0.03 to 0.36 Å outwards. The Y ends 0.18 Å off the site, and as nearest neighbours has 10 Ni at 2.53 to 2.82 Å. By the cell's stress and the host's bulk modulus, each atom of Y would swell the crystal by 12.3 Å³, or 106% of a mean atom's volume. For the fixed cell's strain, 0.07 eV has been taken off its energy there. For a large misfit, larger cells changed the heats by up to 0.2 eV in our three tests, and may change them by more. One Ni lies 6.6 Å away, about as far as the supercell reaches, yet its bond to one Ge, which is 5.0 Å from the defect, goes from 2.79 to 2.65 Å. So the distortion may be that of the defect and its copies together, and a lone one's may differ. This state has no moments, and no run started with one on the solute.", "On Ni1 the Y would change the volume by +19.2 Å³, and has 8 Ni at 2.71 to 2.84 Å and 5 Ge at 2.72 to 2.78 Å. On Ni2 it would change the volume by +19.4 Å³, and has 5 Ge at 2.65 to 2.84 Å and 8 Ni at 2.70 to 2.87 Å.", "No site between the atoms was calculated. Each cell was relaxed again after the Y had been pushed 0.3 Å off its place, so that no symmetry could hold it. That gained no more than 0.02 eV. A lower form may still have been missed. Zero-point motion and the entropy of vibrations are left out."]}, "run_times": {"this_property": ["Choice of a supercell: 3 s on 16 vCPUs (AMD EPYC).", "r²SCAN single point (12 atoms, 1,080 k-points): 70 s on 16 vCPUs (AMD EPYC).", "r²SCAN single point, 8 runs: from 55 s (12 atoms, 1,080 k-points) to 7.3 min (72 atoms, 180 k-points) on 16 vCPUs (AMD EPYC), summing to 32 min.", "r²SCAN relaxation in a fixed cell, 9 runs (72 atoms, 24 k-points): from 92 s (6 steps) to 3.4 min (7 steps) on 16 vCPUs, summing to 21 min.", "Together these used 14 vCPU-hours.", "Its runs, timed or not, include those on the perfect crystal, but not any shared ones behind its elements' energies and its competing phases."]}}